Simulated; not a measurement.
{"formula": "Zr2NbTe6", "space_group": "C2/m", "property": "band gap", "method": {"name": "HSE06, without phonons or spin–orbit coupling", "program": "dft", "known_error": "In our tests HSE06 left no gap in two magnets that are measured to have one of about 1 eV or more."}, "notes": ["The calculation keeps the crystal's symmetry, so it could miss a gap that needs orbitals or charges to order, or atoms to pair.", "Spin–orbit coupling, which is left out, can open a gap in a partly filled 4d or 5d shell.", "An atomic sphere holds only a third to three quarters of a 4d or 5d ion's spin."], "caution": "The crystal's structure or ground state is in some doubt; see the notes after the results.", "structure": {"cell": {"a": 17.919, "b": 3.869, "c": 8.335, "beta": 109.04}, "sites": [["Zr", "4i", 0.3353, 0, 0.6709], ["Nb", "2a", 0, 0, 0], ["Te", "4i", 0.1657, 0, 0.0736], ["Te", "4i", 0.1642, 0, 0.5871], ["Te", "4i", 0.4958, 0, 0.2452]], "relaxed_in": "r²SCAN+rVV10", "starting_structure": "a calculated one from the Alexandria database"}, "values": {"band_gap_eV": 0.0, "sizes_of_the_largest_moments_within_atomic_spheres_μB": {"Nb": 0.54}}, "ground_state": {"method": "r²SCAN+rVV10", "program": "dft", "energy_above_hull_meV_per_atom": 48, "band_gap_eV": 0.0, "band_gap_with_spin_orbit_eV": 0.0, "magnetic_order": "antiferromagnetic", "kind_of_order_is_decided_in_this_method": false}, "notes_on_the_results": {"notes": ["The remaining notes are on the crystal's structure and ground state.", "The magnetic order is undecided, since the lowest states are too close to rank with confidence. Only some starts reach its moments, and DFT often gives such a metal moments that the real one lacks, so this one's may not be real."]}, "run_times": {"this_property": ["HSE06 single point with band energies (18 atoms, 32 k-points, bands at 11 k-points, spin-polarised): 1.8 min on 32 vCPUs (AMD EPYC).", "PBEsol+U single point, 6 runs (18 atoms, 6 k-points, spin-polarised): 12 to 17 s each on 4 vCPUs (AMD EPYC), summing to 91 s.", "PBEsol+U search for the lowest filling of the orbitals (18 atoms, 6 k-points, spin-polarised, light settings): 2.2 min on 4 vCPUs (AMD EPYC).", "HSE06 single point (18 atoms, 32 k-points, spin-polarised): 66 s on 32 vCPUs (AMD EPYC).", "Together these used 1.8 vCPU-hours."]}}